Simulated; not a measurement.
{"formula": "TaMo2Te4Se2", "space_group": "R3m", "property": "Bader charges", "method": {"name": "r²SCAN+rVV10, with Bader's analysis of the density", "program": "our DFT code", "known_error": "In our tests on over 100 crystals, our DFT code's and VASP's mean charges of an element differed by 0.01 e in the median, and by about 0.3 e at most, in perchlorates, where our DFT code's match a calculation with all the electrons."}, "notes": ["A Bader charge is not an oxidation state: in a salt it's usually smaller, and in an alloy it also counts how the atoms share the space.", "Our own script averages the atoms' charges, and gives any maximum of the density on a bond between two like atoms of a non-metal or metalloid to those atoms.", "Electrons between the atoms, as in an electride, count as an atom's unless the density has a maximum there.", "The values leave out spin–orbit coupling.", "The remaining notes are on the crystal's structure and ground state.", "The magnetic orders were compared without spin–orbit coupling, which is strong on Ta, and can change which is lowest."], "caution": "The crystal's structure or ground state is in some doubt; see the notes after the results.", "values": {"mean_charges_e": {"Ta": 1.65, "Mo": 0.67, "Te": -0.32, "Se": -0.86}, "mean_basin_volumes_Å3": {"Ta": 14.2, "Mo": 16.0, "Te": 29.9, "Se": 27.2}}, "structure": {"cell": {"a": 3.508, "c": 61.976}, "sites": [["Ta", "3a", 0, 0, 0], ["Mo", "3a", 0, 0, 0.2244], ["Mo", "3a", 0, 0, 0.4431], ["Te", "3a", 0, 0, 0.0806], ["Te", "3a", 0, 0, 0.1389], ["Te", "3a", 0, 0, 0.5286], ["Te", "3a", 0, 0, 0.5869], ["Se", "3a", 0, 0, 0.3068], ["Se", "3a", 0, 0, 0.36]], "relaxed_in": "r²SCAN+rVV10", "starting_structure": "a calculated one from the Alexandria database"}, "ground_state": {"method": "r²SCAN+rVV10", "program": "our DFT code", "energy_above_hull_meV_per_atom": 1, "magnetic_order": "antiferromagnetic"}, "notes_on_the_results": {"notes": ["The remaining notes are on the crystal's structure and ground state.", "The crystal's relaxation began in space group P3m1 with 9 atoms in the primitive cell, and didn't keep that symmetry.", "DFT often gives a metal weak moments that the real one lacks, so this one's may not be real.", "Against the structure on which the magnetic orders were first compared, the lowest one's relaxation strains the crystal by up to 5.2% and shifts atoms by up to 0.86 Å."]}, "run_times": {"this_property": ["Our DFT code, r²SCAN+rVV10 single point with Bader charges (36 atoms, 144 k-points, spin-polarised): 13 min on 16 vCPUs (AMD EPYC)."]}}